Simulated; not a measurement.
{"formula": "Ti2(SO4)3", "space_group": "P-1", "property": "phonon spectrum", "method": {"name": "harmonic phonons by finite displacements in r²SCAN+U", "program": "The DFT code for the forces and phonopy 4.13 for the interpolation, with our own scripts for the force constants and sums", "known_error": "In our tests of r²SCAN on magnetic insulators, mostly with a U, the highest optical frequency at Γ, without any longitudinal shift, was typically 1% from the measured one and at worst 35% (17 crystals), and the entropy, which lacks the spins' part, up to 22% too low (4)."}, "notes": ["The force constants are from frozen waves at 8 distinct wavevectors, on a superlattice that is at least 16 Å across.", "The LO–TO splitting is from Born charges and ε∞ found by perturbation theory with PBEsol+U, on the crystal as relaxed in PBEsol+U, with a U of 4 eV on Ti, so the longitudinal modes and the highest frequency are less sure than the rest.", "The optical frequencies at Γ are without the shift of the longitudinal modes.", "The sums over the modes are given whether or not the crystal survives to each temperature, and leave out anharmonicity, thermal expansion and the spins' part.", "An instability between the calculated wavevectors could be missed, as could a weak one to a uniform strain.", "The Debye temperature is that of a Debye spectrum with the same mean frequency, and can lie far from the usual one, which rests on the sound waves.", "The dispersion's lines are in the reciprocal axes of the conventional cell, and run from Γ up to the wave that doubles the primitive cell. A point with * is interpolated, which is least sure for the lowest branches, and can make a real mode imaginary. At ζ = 0 the longitudinal modes have their shift for that direction. Only the lowest and the highest modes are listed, and … stands for the rest.", "Wavevectors q are in the reciprocal axes of the conventional cell.", "The remaining notes are on the crystal's structure and ground state.", "r²SCAN+U can choose the wrong magnetic order, or give one to a crystal that really has none.", "A U can give moments to a compound with one d electron that really has none, as it does the metal SrVO₃, and VO₂, whose ions really pair.", "With a U, an order of the d orbitals can distort a crystal far more than it really does."], "caution": "Some of these results are doubtful; see the notes after them.", "values": {"has_imaginary_modes": false, "highest_frequency_cm-1": 1281, "optical_frequencies_at_gamma_cm-1": [49, 69, 82, 102, 109, 109, 111, 114, 126, 129, 130, 132, 141, 147, 147, 152, 158, 160, 164, 165, 167, 177, 177, 187, 191, 194, 203, 225, 230, 237, 246, 260, 273, 277, 281, 298, 313, 316, 319, 323, 324, 331, 334, 342, 342, 423, 429, 437, 440, 444, 451, 452, 456, 457, 459, 466, 472, 583, 585, 591, 593, 602, 606, 606, 615, 616, 618, 623, 630, 653, 653, 655, 671, 673, 679, 1007, 1033, 1048, 1048, 1059, 1061, 1063, 1064, 1075, 1076, 1080, 1083, 1090, 1107, 1113, 1115, 1126, 1137, 1145, 1159, 1169, 1237, 1267, 1268], "highest_longitudinal_frequency_at_gamma_cm-1": 1279, "frequencies_at_zone_boundary_cm-1": {"q = (1/2, 0, 0)": [43, 52, 62, 70, 77, 89, 91, 93, 95, 111, 114, 118, 127, 130, 143, 146, 147, 148, 150, 154, 159, 165, 166, 173, 186, 189, 198, 200, 207, 218, 219, 219, 224, 231, 239, 241, 284, 296, 303, 308, 315, 316, 320, 329, 338, 339, 372, 379, 428, 430, 434, 442, 442, 450, 451, 457, 460, 460, 466, 466, 585, 591, 597, 598, 602, 605, 613, 614, 615, 617, 620, 626, 658, 659, 664, 665, 671, 678, 1003, 1040, 1047, 1052, 1061, 1062, 1064, 1066, 1068, 1075, 1087, 1091, 1096, 1100, 1112, 1125, 1134, 1138, 1156, 1158, 1239, 1256, 1268, 1279], "q = (1/2, 1/2, 1/2)": [50, 54, 66, 68, 79, 83, 89, 92, 102, 104, 109, 115, 123, 125, 130, 134, 144, 147, 152, 164, 168, 171, 171, 179, 181, 191, 197, 204, 208, 211, 216, 218, 231, 239, 240, 243, 287, 288, 303, 304, 311, 314, 321, 329, 336, 345, 370, 386, 428, 431, 432, 441, 446, 447, 449, 455, 461, 461, 465, 472, 587, 589, 595, 600, 604, 606, 609, 616, 617, 617, 621, 626, 659, 661, 665, 665, 671, 673, 1010, 1035, 1046, 1051, 1059, 1060, 1066, 1066, 1070, 1075, 1080, 1083, 1108, 1109, 1116, 1127, 1129, 1140, 1154, 1162, 1246, 1253, 1265, 1272], "q = (1/2, 1/2, 0)": [52, 60, 63, 75, 78, 79, 89, 92, 98, 101, 103, 109, 114, 120, 130, 133, 138, 147, 148, 153, 153, 162, 172, 174, 182, 184, 190, 194, 201, 201, 234, 234, 252, 254, 266, 277, 279, 285, 306, 316, 317, 319, 319, 327, 330, 341, 349, 362, 428, 429, 431, 440, 444, 448, 449, 455, 458, 460, 471, 472, 585, 588, 596, 598, 602, 606, 612, 613, 618, 620, 621, 626, 655, 657, 663, 668, 673, 676, 1007, 1038, 1050, 1056, 1061, 1064, 1067, 1068, 1069, 1074, 1078, 1103, 1105, 1105, 1114, 1116, 1123, 1134, 1159, 1160, 1243, 1258, 1259, 1278], "q = (0, 1/2, 1/2)": [52, 59, 62, 71, 73, 88, 89, 98, 98, 105, 106, 107, 115, 121, 122, 131, 138, 144, 147, 161, 163, 165, 171, 176, 184, 185, 193, 194, 196, 203, 223, 229, 254, 258, 264, 272, 281, 293, 304, 308, 317, 321, 322, 330, 331, 334, 351, 356, 428, 433, 434, 436, 444, 449, 451, 452, 459, 463, 468, 473, 584, 586, 597, 599, 604, 605, 611, 612, 616, 618, 619, 629, 655, 660, 664, 668, 671, 675, 1015, 1032, 1050, 1051, 1061, 1061, 1066, 1066, 1072, 1073, 1082, 1093, 1104, 1109, 1112, 1130, 1133, 1144, 1154, 1160, 1237, 1246, 1260, 1278], "q = (0, 1/2, 0)": [54, 58, 59, 69, 72, 82, 87, 94, 105, 107, 117, 119, 124, 125, 134, 138, 139, 144, 153, 162, 166, 173, 178, 182, 182, 189, 196, 198, 198, 208, 211, 223, 228, 236, 244, 247, 288, 292, 294, 306, 306, 317, 327, 330, 334, 337, 380, 383, 425, 431, 440, 442, 444, 446, 453, 454, 460, 461, 468, 468, 585, 587, 596, 600, 603, 604, 611, 612, 616, 616, 623, 626, 658, 661, 663, 665, 668, 676, 1017, 1029, 1047, 1056, 1060, 1063, 1066, 1066, 1068, 1073, 1078, 1092, 1105, 1107, 1112, 1121, 1138, 1146, 1160, 1164, 1240, 1253, 1263, 1267], "q = (0, 0, 1/2)": [57, 66, 73, 75, 77, 84, 88, 90, 91, 103, 112, 121, 128, 131, 138, 139, 142, 149, 153, 160, 163, 164, 167, 177, 179, 185, 193, 196, 209, 212, 220, 225, 229, 231, 232, 255, 296, 298, 299, 304, 308, 314, 318, 320, 329, 339, 379, 402, 427, 432, 433, 437, 446, 447, 455, 457, 458, 462, 467, 479, 583, 586, 592, 602, 606, 606, 610, 610, 617, 619, 620, 624, 658, 662, 664, 667, 671, 674, 1004, 1023, 1050, 1057, 1060, 1064, 1066, 1066, 1071, 1072, 1086, 1093, 1102, 1105, 1113, 1120, 1135, 1147, 1148, 1165, 1245, 1252, 1256, 1281], "q = (1/2, 0, 1/2)": [58, 59, 63, 72, 79, 84, 87, 91, 102, 103, 108, 109, 122, 123, 125, 131, 140, 141, 149, 160, 162, 170, 171, 172, 176, 177, 191, 195, 196, 201, 230, 230, 251, 262, 263, 273, 281, 290, 304, 308, 313, 323, 326, 327, 333, 343, 348, 354, 429, 430, 432, 438, 443, 447, 451, 457, 460, 461, 469, 470, 586, 588, 598, 598, 604, 604, 606, 613, 618, 621, 623, 624, 653, 657, 667, 668, 669, 676, 1006, 1017, 1053, 1057, 1060, 1061, 1064, 1067, 1070, 1073, 1077, 1089, 1105, 1110, 1120, 1125, 1128, 1141, 1161, 1164, 1244, 1248, 1269, 1270]}, "dispersion_cm-1": {"(ζ, 0, 0)": {"ζ = 0": [0, 0, 0, 49, 69, 82, 102, 109, 111, 111, 114, 126, 129, 130, 132, 141, 147, "…", 1169, 1235, 1264, 1268, 1272], "ζ = 1/4*": [38, 43, 50, 60, 71, 80, 94, 100, 108, 112, 117, 118, 121, 126, 135, "…", 1165, 1237, 1260, 1267, 1277], "ζ = 1/2": [43, 52, 62, 70, 77, 89, 91, 93, 95, 111, 114, 118, 127, 130, 143, "…", 1158, 1239, 1256, 1268, 1279]}, "(0, ζ, 0)": {"ζ = 0": [0, 0, 0, 49, 69, 82, 102, 109, 109, 111, 114, 126, 129, 130, 132, 141, 147, "…", 1169, 1227, 1248, 1267, 1268], "ζ = 1/4*": [43, 43, 52, 63, 71, 80, 94, 98, 107, 109, 115, 118, 122, 125, 132, "…", 1166, 1233, 1251, 1264, 1269], "ζ = 1/2": [54, 58, 59, 69, 72, 82, 87, 94, 105, 107, 117, 119, 124, 125, 134, "…", 1164, 1240, 1253, 1263, 1267]}, "(0, 0, ζ)": {"ζ = 0": [0, 0, 0, 49, 69, 82, 102, 109, 109, 111, 114, 126, 129, 130, 133, 141, 147, "…", 1169, 1225, 1248, 1268, 1279], "ζ = 1/4*": [38, 42, 47, 59, 73, 82, 90, 98, 105, 113, 117, 125, 126, 134, 136, "…", 1167, 1233, 1250, 1265, 1280], "ζ = 1/2": [57, 66, 73, 75, 77, 84, 88, 90, 91, 103, 112, 121, 128, 131, 138, "…", 1165, 1245, 1252, 1256, 1281]}}, "density_of_states": {"bin_width_cm-1": 100, "percent_of_modes": [8, 19, 10, 9, 12, 4, 14, 0, 0, 0, 12, 8, 4]}, "mean_frequency_cm-1": 517, "mean_frequency_by_element_cm-1": {"Ti": 287, "S": 696, "O": 511}, "debye_temperature_of_the_mean_frequency_K": 992, "widest_gap_cm-1": 324, "branch_groups": [{"branches": 48, "range_cm-1": [0, 416], "kinetic_energy_percent": {"O": 66, "Ti": 22, "S": 11}}, {"branches": 12, "range_cm-1": [423, 480], "kinetic_energy_percent": {"O": 94}}, {"branches": 12, "range_cm-1": [583, 630], "kinetic_energy_percent": {"O": 69, "S": 28}}, {"branches": 6, "range_cm-1": [652, 679], "kinetic_energy_percent": {"O": 70, "S": 26}}, {"branches": 20, "range_cm-1": [1003, 1169], "kinetic_energy_percent": {"O": 70, "S": 30}}, {"branches": 4, "range_cm-1": [1225, 1281], "kinetic_energy_percent": {"O": 60, "S": 40}}], "zero_point_energy_meV_per_atom": 96.1, "vibrational_free_energy_meV_per_atom": {"50 K": 96, "100 K": 94, "200 K": 86, "298 K": 72, "600 K": -3, "1000 K": -152}, "vibrational_entropy_J_per_K_mol_atoms": {"50 K": 1.4, "100 K": 4.7, "200 K": 11.3, "298 K": 16.9, "600 K": 29.9, "1000 K": 41.3}, "isochoric_heat_capacity_J_per_K_mol_atoms": {"50 K": 2.9, "100 K": 6.9, "200 K": 12.3, "298 K": 15.8, "600 K": 21.2, "1000 K": 23.3}, "isochoric_specific_heat_at_298_K_J_per_g_K": 0.698, "mean_on_site_force_constant_N_per_m": {"Ti": 291, "S": 1239, "O": 375}, "rms_displacement_along_one_axis_at_298_K_Å": {"Ti": 0.081, "S": 0.084, "O": 0.125}, "rms_displacement_along_one_axis_at_0_K_Å": {"Ti": 0.042, "S": 0.042, "O": 0.065}, "rms_displacement_by_axis_at_298_K_Å": {"Ti": {"a": 0.082, "b": 0.081, "c": 0.081}, "S": {"a": 0.083, "b": 0.082, "c": 0.086}, "O": {"a": 0.121, "b": 0.123, "c": 0.127}}}, "structure": {"cell": {"a": 8.4, "b": 8.406, "c": 8.924, "alpha": 62.94, "beta": 62.1, "gamma": 60.76}, "sites": [["Ti", "2i", 0.1438, 0.1425, 0.068], ["Ti", "2i", 0.3526, 0.3543, 0.4474], ["S", "2i", 0.0325, 0.4677, 0.2471], ["S", "2i", 0.2524, 0.9631, 0.7497], ["S", "2i", 0.4512, 0.7551, 0.2557], ["O", "2i", 0.02, 0.62, 0.0794], ["O", "2i", 0.1136, 0.2809, 0.2156], ["O", "2i", 0.1171, 0.893, 0.762], ["O", "2i", 0.1598, 0.4769, 0.3101], ["O", "2i", 0.1601, 0.5143, 0.6202], ["O", "2i", 0.2042, 0.9848, 0.9234], ["O", "2i", 0.2339, 0.1514, 0.6142], ["O", "2i", 0.2622, 0.8891, 0.2363], ["O", "2i", 0.3949, 0.2007, 0.907], ["O", "2i", 0.4511, 0.83, 0.7054], ["O", "2i", 0.465, 0.7685, 0.4083], ["O", "2i", 0.4657, 0.5593, 0.2892]], "relaxed_in": "r²SCAN+U (U = 1.4 eV on Ti)", "starting_structure": "a calculated one from the Materials Project"}, "ground_state": {"method": "r²SCAN+U", "program": "dft", "energy_above_hull_meV_per_atom": 9, "magnetic_order": "ferromagnetic", "kind_of_order_is_decided_in_this_method": false}, "notes_on_the_results": {"notes": ["The zone's boundary is listed only where a wave doubles the cell. The softest mode there has 72% of its kinetic energy on O, 15% on S and 13% on Ti. O moves furthest.", "The forces are those of its calculated ferromagnetic order at 0 K.", "Its d or f orbitals are ordered, and how its modes split depends on which of their states the search found.", "The remaining notes are on the crystal's structure and ground state.", "The crystal's relaxation began in space group R-3 with 34 atoms in the primitive cell, and didn't keep that symmetry.", "The magnetic order is undecided, since the lowest states are too close to rank with confidence.", "The gap depends on the order: in r²SCAN+U and on the same k-points, another state, with opposed spins and no net moment, has a gap that is 0.07 eV wider."]}, "run_times": {"this_property": ["r²SCAN+U single point, 460 runs (spin-polarised): from 51 s (34 atoms, 4×4×4 k-mesh) to 6.9 min (68 atoms, 32 k-points) on 16 vCPUs, summing to 22 h.", "PBEsol+U single point, 3 runs (34 atoms, spin-polarised): from 16 s (3×3×3 k-mesh) to 67 s (100 k-points) on 16 vCPUs (AMD EPYC), summing to 99 s.", "PBEsol+U search for the lowest filling of the orbitals (34 atoms, 8 k-points, spin-polarised, light settings): 3.0 min on 4 vCPUs (AMD EPYC).", "PBEsol+U relaxation (34 atoms, 3×3×3 k-mesh, spin-polarised, 9 steps): 54 s on 16 vCPUs (AMD EPYC).", "PBEsol+U single point with band energies, 3 runs (34 atoms, 100 k-points, spin-polarised): from 48 s (bands at 75 k-points) to 80 s (bands at 122 k-points) on 16 vCPUs (AMD EPYC), summing to 3.0 min.", "PBEsol+U DFPT permittivity and Born charges with their ground state (34 atoms, 48 k-points, 4×4×4 k-mesh for the field's response in a reduced basis, spin-polarised): 10 min on 16 vCPUs (AMD EPYC).", "phonopy, phonon spectrum and thermal properties from given force constants (34 atoms): 55 s on 4 vCPUs (Intel Xeon).", "phonopy, phonon density of states from given force constants (34 atoms): 15 s on 4 vCPUs (Intel Xeon).", "phonopy, phonon dispersion from given force constants (34 atoms): 2 s on 4 vCPUs (Intel Xeon).", "Together these used 356 vCPU-hours."]}}